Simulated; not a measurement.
{"formula": "HfTe2", "space_group": "P6_3mc", "property": "band gap", "method": {"name": "HSE06, without phonons or spin–orbit coupling, but for the values that name the coupling", "program": "dft", "known_error": "In our tests on 27 semiconductors to which it gave under 1 eV, HSE06 missed the measured gap by 0.2 eV on average."}, "notes": ["HSE06's band edges were sought on its k-mesh, at points where the ground state's bands lie at or near their edges, and where its own levels pointed to a narrower gap. So a place that symmetry doesn't fix is usually taken from those bands, and is only rough.", "The change that spin–orbit coupling makes to the gap is from HSE06 made self-consistent with it.", "In our tests on 16 gaps under 4 eV, HSE06 with the coupling was 0.2 eV narrower than measured on average, and it can be 1 eV narrower in an ionic crystal.", "Coordinates of k are in the reciprocal axes of the conventional cell."], "caution": "Some of these results are doubtful; see the notes after them.", "values": {"band_gap_eV": 0.06, "gap_type": "indirect", "valence_top_at": "Γ", "conduction_bottom_at": "near k = (0.44, 0, 0)", "least_direct_gap_eV": 1.07, "least_direct_gap_at": "Γ", "band_gap_with_spin_orbit_eV": 0.0}, "structure": {"cell": {"a": 3.977, "c": 13.742}, "sites": [["Hf", "2b", "1/3", "2/3", 0], ["Te", "2a", 0, 0, 0.1273], ["Te", "2b", "1/3", "2/3", 0.3734]], "relaxed_in": "r²SCAN+rVV10", "starting_structure": "a calculated one from the Open Quantum Materials Database"}, "ground_state": {"method": "r²SCAN+rVV10", "program": "dft", "energy_above_hull_meV_per_atom": 7, "band_gap_eV": 0.0, "band_gap_with_spin_orbit_eV": 0.0, "magnetic_order": "none"}, "notes_on_the_results": {"notes": ["With the coupling, any gap is under 0.05 eV.", "The remaining notes are on the crystal's structure and ground state.", "The crystal's relaxation began in space group Cmc2_1 with 6 atoms in the primitive cell, and ended within 0.03 Å of the higher symmetry of space group P6_3mc.", "The crystal lies 7 meV per atom above another structure of this formula, one from the Materials Project in space group P-3m1.", "The ground state's bands, in r²SCAN+rVV10, touch or overlap only slightly, and that functional can close a real gap.", "Spin–orbit coupling takes the ground state's density of states at the Fermi level from 0.14 to 0.22 per eV per atom."]}, "run_times": {"this_property": ["HSE06 single point with band energies, 2 runs (6 atoms): 33 s (60 k-points, bands at 5 k-points) and 54 s (96 k-points, bands at 2 k-points) on 16 vCPUs (AMD EPYC).", "HSE06+SOC single point with band energies (6 atoms, 60 k-points, bands at 1 k-point): 3.3 min on 16 vCPUs (AMD EPYC).", "Together these used 76 vCPU-minutes."]}}